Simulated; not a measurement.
{"formula": "ErH2Cl", "space_group": "P-3m1", "property": "electric field gradients and quadrupole couplings", "method": {"name": "r²SCAN+rVV10", "program": "our DFT code", "known_error": "In our tests on 74 crystals, 83 quadrupole couplings of various elements lay typically 10% from the measured ones, and within 25% four times in five, though small ones can be far off."}, "notes": ["The gradients are for atoms at rest. Vzz is the tensor's principal value of largest size. A coupling is the size of eQVzz/h, for the isotope's tabulated quadrupole moment Q (Stone, IAEA, INDC(NDS)-0833, 2021). A site's number counts its element's sites in the structure's order.", "Our tests had no ²H.", "Any hyperfine field from the 4f moments of Er is left out.", "The remaining notes are on the crystal's structure and ground state.", "Er is calculated as trivalent, with its 4f electrons held in the core, so their moment and levels are left out. Its PAW file is pslibrary's, regenerated with an added f projector that was set by agreement with VASP.", "The gap in r²SCAN+rVV10 is usually too narrow, but the 4f levels that are left out, above all Pr's and Tb's, can really lie inside a wide gap, and make the real one narrower still."], "values": {"sites": {"Er": {"Vzz_1e21_V_per_m2": null}, "H1": {"Vzz_1e21_V_per_m2": -0.6, "asymmetry": 0.0, "isotope": "2H", "quadrupole_coupling_size_MHz": 0.041, "highest_NQR_line_MHz": 0.031}, "H2": {"Vzz_1e21_V_per_m2": 0.25, "asymmetry": 0.0, "isotope": "2H", "quadrupole_coupling_size_MHz": 0.017, "highest_NQR_line_MHz": 0.013}, "Cl": {"Vzz_1e21_V_per_m2": 0.31, "asymmetry": 0.0, "Vzz_axis": "along c (towards a neighbouring H)", "isotope": "35Cl", "quadrupole_coupling_size_MHz": 0.613, "highest_NQR_line_MHz": 0.307}}}, "structure": {"cell": {"a": 3.628, "c": 9.693}, "sites": [["Er", "2d", "1/3", "2/3", 0.1632], ["H", "2c", 0, 0, 0.1407], ["H", "2d", "1/3", "2/3", 0.9397], ["Cl", "2d", "1/3", "2/3", 0.656]], "relaxed_in": "r²SCAN+rVV10", "starting_structure": "a guess, made by putting other elements into another crystal's structure, and relaxing or resizing it with learned potentials"}, "ground_state": {"method": "r²SCAN+rVV10", "program": "our DFT code", "energy_above_hull_meV_per_atom": 0, "magnetic_order_without_4f_moments": "none"}, "notes_on_the_results": {"notes": ["In 10²¹ V/m², Vzz comes out as +7.85 (asymmetry 0.00) at Er. That isn't given as a value, since the 4f electrons are frozen as a round shell, which leaves out their own gradient.", "By Löwdin's projections, Cl's p orbital along the axis of Vzz holds 1.79 electrons, and the two across it 1.79 each on average. These counts move charge from anions to cations, so they compare only between sites with like neighbours, and to about 0.03 electron. In our tests an imbalance of under 0.2 electron followed the gradient poorly."]}, "run_times": {"this_property": ["Our DFT code, r²SCAN+rVV10 single point with electric field gradients (8 atoms, 400 k-points): 12 s on 4 vCPUs (Intel Xeon).", "Our DFT code, r²SCAN+rVV10 single point (8 atoms, 400 k-points): 16 s on 4 vCPUs (Intel Xeon).", "Together these used 1.9 vCPU-minutes."]}}